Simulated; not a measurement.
{"formula": "NiRh2O4", "space_group": "I4_1md", "property": "pair of antisites", "of": {"defect": "Ni and Rh on each other's sites", "charge": 0}, "method": {"name": "r²SCAN+U (U = 2.4 eV on Ni) supercell, relaxed in a fixed cell", "program": "dft", "known_error": "It wasn't checked against measurement; in our tests larger cells changed it by up to 0.52 eV, and may change it by more where the two atoms aren't neighbours or leave their sites."}, "notes": ["Only the neutral defect was calculated, though in a crystal with a gap a charged one may cost less.", "The remaining notes are on the crystal's structure and ground state.", "In our tests on oxides of divalent Mn or Ni, the gap in r²SCAN with a U was mostly too narrow, by up to 1.8 eV.", "r²SCAN+U can choose the wrong magnetic order, or give one to a crystal that really has none.", "With a U, an order of the d orbitals can distort a crystal far more than it really does."], "caution": "Some of these results are doubtful; see the notes after them.", "values": {"energy_to_exchange_two_nearby_atoms_eV": null}, "structure": {"cell": {"a": 6.106, "c": 8.269}, "sites": [["Ni", "4a", 0, 0, 0], ["Rh", "8b", 0, 0.2486, 0.6172], ["O", "8b", 0, 0.2196, 0.3685], ["O", "8b", 0, 0.2723, 0.8628]], "relaxed_in": "r²SCAN+U (U = 2.4 eV on Ni)", "starting_structure": "a calculated one from the Materials Project"}, "ground_state": {"method": "r²SCAN+U", "program": "dft", "energy_above_hull_meV_per_atom": 50, "magnetic_order": "antiferromagnetic"}, "notes_on_the_results": {"notes": ["Another defect let the crystal relax to a form that is 4 meV per atom lower, so the crystal is unstable at 0 K.", "Its energy isn't settled. It changes how the orbitals are filled over 5.0 Å away, so the supercell has left the crystal's state. In a supercell of 112 atoms that repeats every 12.0 Å, the calculation gave 0.89 eV for the exchange of Ni–Rh (3.58 Å). The swap is set against the supercell relaxed without it, which lies 0.18 eV under the undistorted crystal. The cell's net moment changed by 2.00 μB. A lone swap's energy in this crystal may be very different, so nothing here counts as a value. A learned potential (PET-OMat) gave DFT its first guess.", "The remaining notes are on the crystal's structure and ground state.", "The crystal's relaxation began in space group I4_1/amd with 14 atoms in the primitive cell, and didn't keep that symmetry."]}, "run_times": {"this_property": ["The learned potential PET-OMat, relaxations of a supercell with an antisite pair (112 atoms, 8 defect positions): 2.2 min on 16 vCPUs (AMD EPYC).", "r²SCAN+U relaxation in a fixed cell, 15 runs (112 atoms, 2×2×2 k-mesh, spin-polarised): from 4.9 min (7 steps) to 81 min (41 steps) on 16 vCPUs (Intel Xeon), summing to 3.7 h.", "r²SCAN+U single point, 25 runs (spin-polarised): from 22 s (28 atoms, 64 k-points) to 47 min (112 atoms, 16 k-points) on 16 vCPUs (Intel Xeon), summing to 2.6 h.", "r²SCAN+U single point (28 atoms, 32 k-points, spin-polarised): 32 s on 4 vCPUs (Intel Xeon).", "Together these used 102 vCPU-hours.", "Its runs, timed or not, include those on the perfect crystal."]}}